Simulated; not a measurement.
{"formula": "CaZnGa", "space_group": "C2/m", "property": "plasma frequency and Fermi velocity", "method": {"name": "r²SCAN", "program": "The DFT code and BoltzTraP2 26.3.1", "known_error": "In our tests on 28 metals, its plasma frequencies missed the measured ones by 13% in the median and were mostly too high, most of all in the magnets Fe and FeSn, at 1.7 and 2.6 times the measured."}, "notes": ["BoltzTraP2 interpolated the bands from 485 irreducible k-points. The sums over the Fermi surface are at 300 K, without spin–orbit coupling. The plasma frequency is Drude's, unscreened. All electrons are taken to have one mean free path λ, which isn't calculated. Correlations that make electrons heavier are left out."], "caution": "The crystal's structure or ground state is in some doubt; see the notes after the results.", "values": {"plasma_frequency_eV": 4.29, "rms_fermi_velocity_1e5_m_per_s": 6.19, "resistivity_times_mean_free_path_1e-16_ohm_m2": 17.9, "lowest_plasma_frequency_eV": 3.55, "highest_plasma_frequency_eV": 4.75, "resistivity_times_mean_free_path_along_best_axis_1e-16_ohm_m2": 15.1, "resistivity_times_mean_free_path_along_worst_axis_1e-16_ohm_m2": 24.2}, "structure": {"cell": {"a": 10.555, "b": 4.454, "c": 7.255, "beta": 133.21}, "sites": [["Ca", "4i", 0.0406, 0, 0.2933], ["Zn", "4i", 0.334, 0, 0.2787], ["Ga", "4i", 0.3372, 0, 0.8887]], "relaxed_in": "r²SCAN", "starting_structure": "a calculated one from the Alexandria database"}, "ground_state": {"method": "r²SCAN", "program": "dft", "energy_above_hull_meV_per_atom": 8, "magnetic_order": "none"}, "notes_on_the_results": {"notes": ["The plasma frequency is 4.75 eV along b, 4.47 at 17° from a and 3.55 at 17° from the normal to the ab plane, with a root mean square of 4.29. On their own k-mesh, these sums have 0.38 states per eV and atom at the Fermi level.", "The resistivity times λ is 15.1 × 10⁻¹⁶ Ω m² along b, 16.7 at 4° from a and 24.2 at 4° from the normal to the ab plane, with a harmonic mean of 17.9.", "The remaining notes are on the crystal's structure and ground state.", "The crystal lies 8 meV per atom above another structure of this formula, one from our own calculations in space group Imm2."]}, "run_times": {"this_property": ["r²SCAN single point with band energies (6 atoms, 360 k-points, bands at 163 k-points): 19 s on 4 vCPUs (AMD EPYC).", "r²SCAN single point with band energies, 2 runs (6 atoms, 360 k-points): 9 s (bands at 485 k-points) and 11 s (bands at 320 k-points) on 16 vCPUs (AMD EPYC).", "BoltzTraP2, band interpolation and Boltzmann transport, 2 runs (6 atoms, 3 bands): 9 s (163 irreducible k-points) and 9 s (485 irreducible k-points) on 4 vCPUs (Intel Xeon).", "Together these used 7.8 vCPU-minutes."]}}